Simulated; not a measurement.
{"fragment": "CH2NH2", "formula": "CH4N", "face": "CoSi₂(110)", "about": "Part of a network of reactions for the thermal atomic layer deposition of CoSi2 on itself. The slab was cut from the crystal at rev-vdW-DF2's lattice (a = 5.349 Å), and is 7.6 Å thick, with its lowest 60% of atoms held and Co and Si outermost. In rev-vdW-DF2 its surface energy is 16% above that of the lowest face that was tried, (111), at chemical potentials midway between those of the film's equilibria with its two neighbouring solids. In rev-vdW-DF2's tests of this slab with Cl, CO and an adatom, a finer k-mesh than the energies' moved an energy of adsorption by up to 0.03 eV (1.8%), a wider cell (where the site was the same) by 0.02 eV (1.3%), and more held layers by 0.03 eV (1.8%), where the percentages are of those energies' mean size.", "method": "Plane-wave PAW DFT. rev-vdW-DF2 made the structures and vibrations, from starts that learned potentials proposed, and r²SCAN+rVV10, optB88-vdW and RPBE are single points on those structures. optB88-vdW is close kin to rev-vdW-DF2, so their agreement shows little, and RPBE has no dispersion, so it binds large fragments too weakly. A star marks what is adsorbed. Each fragment is alone in its cell on a clean face, where a film that grows is crowded and rough. Energies are electronic, with no zero-point energy unless they say so. The slab is Co30Si60, with its lowest 54 atoms held, in a cell of 1.21 nm² by 22.5 Å, with a dipole correction. Its k-mesh is 2×2 shifted for structures and 3×3 shifted for energies, which are extrapolated from a Gaussian smearing of 0.2 eV. Each energy had a search for lower electronic states. rev-vdW-DF2's also tested for a magnet, and the other methods have spin only where it found one. Free molecules and solids were relaxed in rev-vdW-DF2 too, in cells and meshes of their own, and each method has one cutoff for them and the slab. Atoms count as bonded within 1.22 times the sum of their covalent radii plus 0.1 Å, and hollows of different stacking aren't told apart. Wavenumbers are with the slab held still, so by the reduced mass the stretch of a bond to one of its atoms is too low, by up to about half where that atom is much the lighter.", "search": "The learned potential PET-MAD relaxed 40 starts, which were made by docking it at random sites. It then tried 16 changes to the lowest. Another learned potential relaxed 96 more starts. DFT relaxed 4 of the proposed structures.", "known_errors": ["Against 9 binding energies of H, O and small molecules on Ru, Rh and Ir, derived from measurements, the mean absolute error was 0.33 eV (29% of the mean size) in rev-vdW-DF2, 0.49 (43%) in r²SCAN+rVV10, 0.33 (29%) in optB88-vdW and 0.29 (25%) in RPBE. In rev-vdW-DF2, all of them were too strong. RPBE's error is mostly that of NH₃ and two alkanes, which it binds too weakly or not at all. In rev-vdW-DF2, 7 differences between them of over 0.2 eV (0.61 on average) were 25% off, and 100% had the right sign. So rev-vdW-DF2 missed our pass mark (0.2 eV and 25%, with differences under 50% off and 85% right in sign). Trends between faces are barely tested. No measured case had a halogen, a precursor or a large ligand, or was on Mo or a compound.", "A random 75 early fragments were searched again, about three times as hard and from another seed. In rev-vdW-DF2 that found a state over 0.1 eV lower (3% of a mean formation energy) in 6 of them, by at most 0.8 eV. The larger ones among them had had about 50 to 65 starts on PET-MAD, where later ones have 112."], "formation_energy_eV": {"reaction": "CH4(g) + NH3(g) → CH2NH2* + 1.5 H2(g)", "rev-vdW-DF2": 0.18, "r²SCAN+rVV10": 0.15, "optB88-vdW": 0.14, "RPBE": 1.02, "range": "0.88 eV, 236% of their mean size (0.04 eV without RPBE)", "signs": "agree"}, "in_rev-vdW-DF2": {"bonded": "C to 1 Si; N to 1 Si", "bonds_to_the_slab_Å": {"C1–Si(s)": [1.94], "N4–Si(s)": [1.98]}, "own_bonds_Å": {"C1–H2": 1.1, "C1–H3": 1.1, "C1–N4": 1.49, "N4–H5": 1.03, "N4–H6": 1.04}, "bader_charge_e": -0.68, "bader_charges_e": {"C1": -0.33, "H2": 0.04, "H3": 0.04, "N4": -1.2, "H5": 0.39, "H6": 0.39}, "work_function_eV": {"clean": 5.09, "with_it": 4.37}, "largest_move_of_a_slab_atom_Å": 0.29, "poses_and_their_eV_above_it_on_the_structures_mesh": [["C to 1 Si; N to 1 Si", 0.0], ["C to 1 Si; N to 1 Co", 0.18], ["C to 1 Co; N to 1 Si", 0.54]], "structure_Å": "C1 0.00 0.00 1.71; H2 0.72 -0.21 2.51; H3 -0.48 0.97 1.89; N4 -1.07 -1.04 1.66; H5 -1.75 -0.97 2.43; H6 -0.66 -1.99 1.68; Si(s) 0.85 0.07 -0.04; Si(s) -2.01 -0.95 -0.08"}, "run_times": ["a search for a fragment's poses with the learned potential PET-MAD (96 atoms): 198 s on 16 vCPUs (AMD EPYC).", "relaxations with a learned potential, and not DFT (96 atoms): 8 s on one shared H100.", "rev-vdW-DF2 relaxation of a slab, 5 runs (90 to 96 atoms): 25 to 167 s each on 16 vCPUs (AMD EPYC, Intel Xeon).", "rev-vdW-DF2 single point on a slab, with a search for lower electronic states, 3 runs (90 to 96 atoms): 28 to 535 s each on 16 vCPUs (AMD EPYC, Intel Xeon).", "r²SCAN+rVV10 single point on a slab, with a search for lower electronic states, 2 runs (90 to 96 atoms): 171 to 234 s each on 16 vCPUs (AMD EPYC, Intel Xeon).", "optB88-vdW single point on a slab, with a search for lower electronic states, 2 runs (90 to 96 atoms): 46 to 137 s each on 16 vCPUs (Intel Xeon).", "RPBE single point on a slab, with a search for lower electronic states, 2 runs (90 to 96 atoms): 50 to 110 s each on 16 vCPUs (Intel Xeon).", "rev-vdW-DF2 force constants of an adsorbate by finite differences in the DFT code (96 atoms): 446 s on 16 vCPUs (AMD EPYC)."]}